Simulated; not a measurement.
{"formula": "MnAl2O4", "space_group": "Fd-3m", "property": "relaxed structure and ground state", "method": {"name": "vdW-DF2", "program": "VASP 6.6.1", "in_general": "The crystal is relaxed with density functional theory in VASP, a plane-wave PAW code, using vdW-DF2, a nonlocal van der Waals functional, with spin. DFT starts from a learned potential's guess (PET-MAD or PET-OMat) where that lies near the starting structure, and from the starting structure too where the guess goes far. A few collinear magnetic orders are tried wherever a moment survives, and the relaxation keeps the starting symmetry unless such an order lowers it. All this is at 0 K, for perfectly ordered crystals, without zero-point energy, spin–orbit coupling or a Hubbard U. VASP gives the energies, forces and stresses, and our own optimiser moves the atoms and the cell, with the stress corrected for the finite cutoff.", "caveats": ["This functional's exchange is a GGA's, which makes a magnetic insulator's gap far too narrow, or closes it. In our test rev-vdW-DF2 gave NiCl₂ 1.0 eV, where HSE06 gave 4.2."]}, "notes": ["This functional's exchange is a GGA's, which makes a magnetic insulator's gap far too narrow, or closes it. In our test rev-vdW-DF2 gave NiCl₂ 1.0 eV, where HSE06 gave 4.2."], "structure": {"origin_choice": 2, "cell": {"a": 8.365}, "sites": [["Mn", "8a", 0.125, 0.125, 0.125], ["Al", "16d", 0.5, 0.5, 0.5], ["O", "32e", 0.2664, 0.2664, 0.2664]], "relaxed_in": "vdW-DF2", "starting_structure": "a calculated one from the Materials Project", "before_relaxation": {"space_group": "Fd-3m", "origin_choice": 2, "cell": {"a": 8.187}, "sites": [["Mn", "8a", 0.125, 0.125, 0.125], ["Al", "16d", 0.5, 0.5, 0.5], ["O", "32e", 0.2664, 0.2664, 0.2664]]}}, "values": {"volume_Å3_per_atom": 10.45, "density_g_per_cm3": 3.92, "formation_energy_eV_per_atom": -2.904, "band_gap_eV": 2.33, "least_direct_gap_eV": 2.33, "magnetic_order": "antiferromagnetic", "net_spin_moment_μB_per_formula_unit": 0.0, "largest_atomic_spin_moment_μB": 3.91}, "notes_on_the_results": {"notes": ["Relaxed MnAl₂O₄: space group Fd-3m, 14 atoms in the primitive cell, 10.45 Å³ per atom, 3.92 g/cm³", "Neighbours: Mn has 4 O at 2.05 Å [MnO₄ tetrahedron]. Al has 6 O at 1.96 Å [AlO₆ octahedron, angles 82 to 98°]. O has 3 Al at 1.96 Å and 1 Mn at 2.05 Å. The shortest Al–Al distance is 2.96 Å, Mn–Al 3.47 Å and Mn–Mn 3.62 Å.", "Formation energy: −2.904 eV per atom, from antiferromagnetic γ-Mn (space group I4/mmm, not its usual form), fcc Al (space group Fm-3m) and O₂ molecules.", "Magnetism: antiferromagnetic, with no net moment. Spins are opposed in all of the Mn–Mn pairs at 3.62 Å. The spins form alternating (100) layers, 2.1 Å apart. The moments within atomic spheres, whose radii are about 0.4 of each atom's shortest bond and so grow with it, are Mn ±3.91, O ±0.06 μB.", "This is the lowest state found from five collinear starts. On the structure relaxed from parallel spins, rougher runs with fewer k-points give the states these energies in meV per Mn, by the share of Mn–Mn pairs that are opposed: this order (all at 3.62 Å), −54; 3/4 at 3.62 Å, −44; half at 3.62 Å, −32; 1/4 at 3.62 Å, −18.0; parallel, 0. With the full k-points, and relaxed only where that promised a gain, this state lies 54 meV per Mn below parallel spins. This order promised next to none, so its structure is the one to which the parallel start relaxed.", "Band gap (vdW-DF2): 2.33 eV, direct, at Γ. The valence bands are as high at a point near k = (0.29, 0.29, 0), to within 0.01 eV. Here k is in the reciprocal axes of the conventional cell."]}, "run_times": {"this_calculation": ["VASP, vdW-DF2 single point, 6 runs (14 atoms, spin-polarised): from 27 s (3×3×3 k-mesh, light settings) to 62 s (5×5×5 k-mesh) on 16 vCPUs, summing to 4.5 min.", "VASP, vdW-DF2 single point, 3 runs (28 atoms, 32 k-points, spin-polarised, light settings): 76 s to 1.9 min each on 32 vCPUs, summing to 4.8 min.", "The learned potential PET-OMat, finite-difference Hessian to precondition DFT's relaxation (14 atoms): 11 s on 4 vCPUs (AMD EPYC).", "VASP, vdW-DF2 relaxation (14 atoms, 3×3×3 k-mesh, spin-polarised, 3 steps): 1.8 min on 16 vCPUs (AMD EPYC).", "VASP, vdW-DF2 single point with band energies (14 atoms, 5×5×5 k-mesh, bands at 41 k-points, spin-polarised): 2.0 min on 16 vCPUs (AMD EPYC).", "Together these used 4.7 vCPU-hours."]}}